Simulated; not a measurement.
{"formula": "SrCuMg(PO4)2", "space_group": "P-1", "property": "magnetic ordering temperature, exchange couplings and magnons", "method": {"name": "r²SCAN+U (U = 3 eV on Cu) fit to collinear orders' energies, with a classical Monte Carlo", "program": "The DFT code and UppASD 6.0.2", "known_error": "Our tests had too few crystals with such spins to give its error."}, "notes": ["These values belong to the calculated collinear order, which may well not be the real one, and another order would have others.", "The couplings are from the energies of collinear orders, with the relaxed crystal held. 18 runs were made, in cells of up to 52 atoms. The k-meshes have 16 to 36 points.", "Without a U, this fit gave KCuF₃ five times its measured temperature, so with spins on Cu its temperatures may be far too high.", "The Curie–Weiss temperature is much rougher than an ordering temperature, and can have the wrong sign where couplings compete.", "A coupling's neighbours are the number of such pairs that an atom of its first site has, on average.", "With the same couplings, quantum spins S would have mean-field and Curie–Weiss temperatures (S + 1)/S times as large as these classical ones.", "With a U the couplings and magnons may still be too strong. Classical spins order too low, which can hide that in the temperature.", "The remaining notes are on the crystal's structure and ground state.", "In our tests on ten oxides and oxychlorides of divalent Cu, the gap in r²SCAN with a U missed measured ones by 0.4 eV on average, and was from 1.0 too narrow to 0.4 too wide.", "r²SCAN+U can choose the wrong magnetic order, or give one to a crystal that really has none."], "caution": "Some of these results are doubtful; see the notes after them.", "values": {"neel_temperature_K": null, "mean_field_temperature_K": null, "curie_weiss_temperature_K": -1.7, "model_keeps_the_order": null, "magnon_bandwidth_meV": null, "mean_spins_with_what_they_induce_μB": {"Cu": 1.0}, "chief_couplings": [{"pair": "Cu–Cu", "distance_Å": 2.91, "neighbours": 1, "spins": "opposed", "J_meV": -0.17}, {"pair": "Cu–Cu", "distance_Å": 4.42, "neighbours": 1, "spins": "opposed", "J_meV": -0.61}, {"pair": "Cu–Cu", "distance_Å": 4.53, "neighbours": 1, "spins": "opposed", "J_meV": 0.12}, {"pair": "Cu–Cu", "distance_Å": 5.6, "neighbours": 2, "spins": "parallel", "J_meV": 0.1}]}, "structure": {"cell": {"a": 5.601, "b": 6.6, "c": 9.1, "alpha": 109.29, "beta": 101.63, "gamma": 99.32}, "sites": [["Sr", "2i", 0.2355, 0.2005, 0.4388], ["Cu", "2i", 0.142, 0.8546, 0.0471], ["Mg", "2i", 0.4987, 0.4184, 0.1502], ["P", "2i", 0.1095, 0.5732, 0.2561], ["P", "2i", 0.3426, 0.0274, 0.7994], ["O", "2i", 0.118, 0.4037, 0.092], ["O", "2i", 0.1219, 0.9359, 0.857], ["O", "2i", 0.1396, 0.481, 0.7024], ["O", "2i", 0.1531, 0.8047, 0.2495], ["O", "2i", 0.2473, 0.9878, 0.6218], ["O", "2i", 0.3413, 0.5549, 0.3725], ["O", "2i", 0.4503, 0.1032, 0.1753], ["O", "2i", 0.4618, 0.2761, 0.9065]], "relaxed_in": "r²SCAN+U (U = 3 eV on Cu)", "starting_structure": "a calculated one from the Materials Project"}, "ground_state": {"method": "r²SCAN+U", "program": "dft", "energy_above_hull_meV_per_atom": 4, "magnetic_order": "antiferromagnetic"}, "notes_on_the_results": {"notes": ["They are fitted to E = −Σ J e·e over pairs of unit vectors, so a positive J favours parallel spins. There are 7 couplings, out to 7.8 Å, which take in those of longer bonds. Of the couplings, 3 are too small to tell from none, and taken as none. The fit misses the energies by 0.03 meV per spin, where those energies span 0.95 meV per spin. So large a misfit could hide weak couplings that matter, so the results are rough.", "All of one atom's couplings add up to: Cu +0.86 meV. In such a sum each counts as positive where it favours this order. In the model, parallel spins lie 0.66 meV per spin above this order, with the structure held.", "Cooled in UppASD, the model ends in a spiral or canted state, 0.01 meV per spin below this order. That gain is 1.3% of the cooled state's energy. In that state the Cu–Cu pairs at 2.91 Å that are opposed in this order have a mean cosine of −0.71, and the Cu–Cu pairs at 4.53 Å that are opposed in this order have a mean cosine of −0.22. The gain is under twice what the fit misses its own energies by, so it doesn't show which state is really lower.", "In a classical Monte Carlo (UppASD) the cooled state orders at 0.49 K, against 3.4 K in mean field. Since that state isn't the collinear order that was calculated, neither of its temperatures is given as a value. In one direction its order has next to no stiffness, since its layers or chains are hardly coupled or since couplings cancel, and a lone layer or chain of such spins never quite orders. So the Monte Carlo's figure is only an estimate: the temperature at which the order spreads across the finite sample that was simulated, or across one of its layers. Whether and where the real crystal orders would depend on its anisotropy and on quantum fluctuations, which are left out."]}, "run_times": {"this_property": ["r²SCAN+U single point, 18 runs (spin-polarised): from 16 s (26 atoms, 36 k-points) to 38 s (52 atoms, 24 k-points) on 16 vCPUs (AMD EPYC), summing to 8.8 min.", "UppASD, classical Heisenberg Monte Carlo temperature scan with the model's ground state (2 spins and 5 couplings per cell, supercells of some thousands of spins): 2.2 min on 16 vCPUs (AMD EPYC).", "Together these used 3.0 vCPU-hours."]}}